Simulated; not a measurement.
{"property": "adsorption energy", "adsorbate": "BBr3", "adsorbate_name": "boron tribromide", "adsorbate_formula": "BBr3", "surface": "bare Cu(111)", "series": ["Adsorption of compounds of B on bare Cu(111), changing the ligands", "Adsorption of the compounds MBr3 on bare Cu(111), changing the central atom M", "Adsorption of BBr3 on the metals, nitrides and oxides that meet in selective deposition, changing the surface"], "definition": "The energy of the slab with one adsorbate, less those of the relaxed clean slab and the free adsorbate, so that a negative one means binding. It has no zero-point, thermal or spin–orbit term.", "method": "Plane-wave PAW DFT, with a dipole correction and Gaussian smearing of 0.2 eV, extrapolated to none. r²SCAN+rVV10 relaxed the slabs at a cutoff of 570 eV with a shifted 2×2 mesh, and their energies are single points with a shifted 4×4 mesh. rev-vdW-DF2 and vdW-DF2 each relaxed the lowest structure and its references again, with no search of its own (so a looser form may be lower in it) and with the slab scaled to its own lattice, at 510 eV (570 for vdW-DF2). The free adsorbate is in a box, at Γ with 0.01 eV of smearing. The DFT code's cutoffs are the middle of a smooth edge, and its single points have its search for lower electronic states. The slab's runs have no spin.", "slab": "The slab was cut from the bulk crystal, with 4 atomic layers. The lowest 2 are held at the bulk's places. Its cell has 64 Cu, and one adsorbate on one side, which is 1.14 per nm².", "search": "The learned potential PET-MAD with D3 and another learned potential proposed poses from 208 starts and 48 further moves. DFT took a few steps in 11 trials, and went on to relax 4. The search was for the whole molecule, and didn't look for its reactions, whose products may lie much lower. Starts were put in contact, so a barrier may lie between the gas and a structure here.", "known_errors": "Against 16 measured energies of NH₃ and small organic molecules on Cu, Ag, Au and Pt, r²SCAN+rVV10 failed our check. It missed them by 0.22 eV on average (31% of their mean), always binding too strongly, and changes between like cases by 0.22 eV (42%). The other methods' errors in the energies were 11% in rev-vdW-DF2, 34% in vdW-DF2 and 55% in RPBE (4 cases). None of those adsorbates had B or Br. Against the RPA on its own structures, on Cu, Ru, Mo and TiN, r²SCAN+rVV10 bound molecules more strongly by 0.42 eV on average (44%, in 38 cases), and atoms and radicals by 0.45 eV (12%, in 17). rev-vdW-DF2 did so by 21% and 13%. In 70 random cases, two searches that were at least as thorough as this one differed by over 0.05 eV in five (by up to 1.2 eV, or about 50%), and in a sixth only one of them found a minimum with the molecule whole. So a lower structure is missed in a few per cent or more. In 25 cases, 1.3 to 2 times the area moved the energy by 0.02 eV on average (1%), and 0.19 at most. On ten metallic faces two more held layers moved CO's and O's energies by 0.06 eV on average (2%), and by 0.13 at most.", "adsorption_energy_eV": {"r²SCAN+rVV10": -1.36, "rev-vdW-DF2": -0.97, "vdW-DF2": -0.19}, "agreement": "The 3 functionals agree on the sign. They span 1.17 eV, or 86% of r²SCAN+rVV10's value.", "lower_product_from_another_start": {"about": "So in r²SCAN+rVV10 the whole adsorbate is at best metastable. The barrier to this wasn't calculated and may be high, and other products may lie lower.", "binding": "It is split into BBr2 (bonded to the surface's Cu) and Br (bonded to the surface's Cu). Within the adsorbate 1 B–Br bond opened.", "energy_from_the_same_zero_eV": {"r²SCAN+rVV10": -1.87, "rev-vdW-DF2": -1.4, "vdW-DF2": -0.6}}, "in_r²SCAN+rVV10": {"geometry": {"about": "A bond here is a distance within 0.4 Å of the sum of two covalent radii, or 0.3 Å with H.", "binding": "3 of its Br are each bonded to 1 Cu of the surface; its B is bonded to 3 Cu of the surface.", "bonds_to_the_surface": {"adsorbate Br (which had bonds to 1 B) to surface Cu": {"ang": [2.55, 2.55, 2.55], "bond_index_ICOBI": [0.09, 0.09, 0.09]}, "adsorbate B (which had bonds to 3 Br) to surface Cu": {"ang": [2.24, 2.25, 2.25], "bond_index_ICOBI": [0.23, 0.23, 0.22]}}, "height_of_its_lowest_B_over_the_outermost_Cu_ang": 1.8, "its_most_changed_bonds_free_and_adsorbed_ang": {"B–Br": [[1.898, 2.079], [1.898, 2.075], [1.898, 2.072]]}, "angles_free_and_adsorbed_deg": {"at its bonded B": [[120.0, 120.0, 120.0], [106.3, 106.5, 107.1]]}, "largest_move_in_the_slab_but_for_H_ang": {"Cu": 0.08}, "shortest_distance_to_its_periodic_images_ang": 6.73}, "parts_of_the_energy_eV": {"straining_the_slab": 0.07, "straining_the_adsorbate": 2.04, "joining_the_two_in_those_shapes": -3.47}, "rVV10's_term_within_the_whole_eV": -0.58, "bader_charges_e": {"net_on_the_adsorbate's_atoms": -0.6, "at_its_closest_bonds_before_and_after": {"adsorbate Br (which had bonds to 1 B)": [-0.58, -0.46], "adsorbate B (which had bonds to 3 Br)": [1.73, 0.79], "surface Cu": [-0.03, 0.11]}}, "dipole_of_the_free_adsorbate_debye": 0.0, "work_function_clean_and_covered_eV": [4.93, 4.73], "d_band_centre_of_the_clean_site_from_the_fermi_level_eV": {"Cu": -2.6}, "vibrations": {"about": "Harmonic and unscaled. The slab is fixed but for atoms bonded to the adsorbate (unless 6.5 or more times as heavy as their partner), so some modes are partly the slab's. The zero-point change is with all of it fixed. The adsorbed list has only modes with over 12% of their kinetic energy on the adsorbate, so it may lack the Br–Cu stretching against the surface, in which mostly the slab's lighter atom moves. Modes against the surface are rough, and those under 100 cm⁻¹ aren't listed.", "free_per_cm": [818, 816, 384, 279, 151, 151], "adsorbed_per_cm": [488, 478, 432, 224, 196, 167, 124, 123], "change_of_zero_point_energy_on_adsorption_eV": -0.03}, "structure": {"about": "In Å, from the slab's nearest atom, with z along the outward normal.", "cell_ang": [[10.07, 0.0, 0.0], [-5.035, 8.721, 0.0], [0.0, 0.0, 27.0]], "adsorbate": ["B 0.00 -1.44 1.72", "Br 1.68 -2.37 2.50", "Br -0.02 0.48 2.50", "Br -1.64 -2.43 2.51"], "nearest_atoms_of_the_slab": ["Cu 0.00 0.00 0.00", "Cu -1.25 -2.17 0.00", "Cu 1.25 -2.17 -0.01", "Cu 3.79 -2.17 -0.09", "Cu -1.26 2.20 -0.10", "Cu -2.52 -4.37 -0.10", "Cu 1.27 2.20 -0.10", "Cu 2.52 -4.37 -0.10", "Cu -3.79 -2.17 -0.10", "Cu -2.56 0.03 -0.11", "Cu 2.56 0.03 -0.12", "Cu 0.00 -4.40 -0.12", "Cu 0.01 -1.45 -2.07"]}}, "as_the_other_functionals_relaxed_it": {"rev-vdW-DF2": {"lattice_longer_by_percent": 1.3, "bond_from_its_Br_to_Cu_ang": 2.58}, "vdW-DF2": {"lattice_longer_by_percent": 5.4, "binding": "Its B is bonded to 1 Cu of the surface; 3 of its Br are each bonded to 1 Cu of the surface.", "bond_from_its_B_to_Cu_ang": 2.11}}, "orbital_levels_from_the_vacuum_eV": {"about": "An empty level within 1.2 eV of the vacuum is left out.", "r²SCAN+rVV10": {"free_adsorbate": {"highest_filled": -7.3, "lowest_empty": -2.66}}}, "runs_below": "They are those on the slab with its adsorbate, and any that ran out of memory. The references' had like inputs, and are left out with their warnings. The first steps were stopped after six on purpose, which the DFT code can call a failure.", "run_times": ["relaxations with a learned potential, and not DFT (68 atoms): 16 s on one shared H100.", "search for poses with the learned potential PET-MAD-S 1.6.0 and D3 (68 atoms): 1,009 s on 16 vCPUs (AMD EPYC).", "r²SCAN+rVV10 first steps from several poses in the DFT code, 4 runs (68 atoms): 157 to 553 s each on 8 vCPUs (AMD EPYC).", "r²SCAN+rVV10 relaxation, 2 runs (68 atoms): 138 to 192 s each on 8 vCPUs (AMD EPYC).", "r²SCAN+rVV10 forces at displaced structures, for vibrations, in the DFT code, 2 runs (68 atoms): 2,138 to 3,113 s each on 8 vCPUs (AMD EPYC).", "r²SCAN+rVV10 single point, 4 runs (68 atoms): 284 to 611 s each on 16 vCPUs (AMD EPYC).", "rev-vdW-DF2 relaxation, 2 runs (68 atoms): 130 to 151 s each on 8 vCPUs (AMD EPYC, Intel Xeon).", "rev-vdW-DF2 single point, 2 runs (68 atoms): 74 to 82 s each on 16 vCPUs (AMD EPYC).", "vdW-DF2 relaxation, 2 runs (68 atoms): 204 to 380 s each on 8 vCPUs (AMD EPYC, Intel Xeon).", "vdW-DF2 single point, 2 runs (68 atoms): 91 to 97 s each on 16 vCPUs (AMD EPYC)."]}